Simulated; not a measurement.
{"formula": "V12Sn3Sb", "space_group": "Pmmm", "property": "electric field gradients and quadrupole couplings", "method": {"name": "r²SCAN", "program": "dft", "known_error": "In our tests on 74 crystals, none a known magnet or with a U, 83 quadrupole couplings lay typically 10% from the measured ones, but small ones can be far off, and in four salts with nearly degenerate d orbitals Fe's Mössbauer splittings were mostly 1.6 to 3 times too large."}, "notes": ["The gradients are for atoms at rest. Vzz is the tensor's principal value of largest size. A coupling is the size of eQVzz/h, for the isotope's tabulated quadrupole moment Q (Stone, IAEA, INDC(NDS)-0833, 2021). A site's number counts its element's sites in the structure's order.", "Spin–orbit coupling is left out, which can move the gradients at and beside Sn and Sb. In our tests it moved some heavy elements' by next to nothing, and Bi's in Bi₂Se₃ by over half.", "The remaining notes are on the crystal's structure and ground state.", "r²SCAN can give a metal moments that are too large, or that the real one lacks, and can choose the wrong order."], "caution": "Some of these results are doubtful; see the notes after them.", "values": {"sites": {"V1": {"Vzz_1e21_V_per_m2": -1.84, "asymmetry": 0.67, "isotope": "51V", "quadrupole_coupling_size_MHz": 2.31, "highest_NQR_line_MHz": 0.472}, "V2": {"Vzz_1e21_V_per_m2": -1.64, "asymmetry": 0.88, "isotope": "51V", "quadrupole_coupling_size_MHz": 2.06, "highest_NQR_line_MHz": 0.404}, "V3": {"Vzz_1e21_V_per_m2": -2.33, "asymmetry": 0.25, "isotope": "51V", "quadrupole_coupling_size_MHz": 2.93, "highest_NQR_line_MHz": 0.623}, "V4": {"Vzz_1e21_V_per_m2": -1.93, "asymmetry": 0.54, "isotope": "51V", "quadrupole_coupling_size_MHz": 2.43, "highest_NQR_line_MHz": 0.505}, "V5": {"Vzz_1e21_V_per_m2": -2.11, "asymmetry": 0.52, "isotope": "51V", "quadrupole_coupling_size_MHz": 2.65, "highest_NQR_line_MHz": 0.552}, "Sn1": {"Vzz_1e21_V_per_m2": 2.59, "asymmetry": 0.24}, "Sn2": {"Vzz_1e21_V_per_m2": 1.11, "asymmetry": 0.66}, "Sb": {"Vzz_1e21_V_per_m2": 1.81, "asymmetry": 0.98, "isotope": "121Sb", "quadrupole_coupling_size_MHz": 23.7, "highest_NQR_line_MHz": 6.3}}}, "structure": {"cell": {"a": 4.971, "b": 4.98, "c": 9.972}, "sites": [["V", "2m", 0, 0.2481, 0], ["V", "2n", 0, 0.2538, 0.5], ["V", "2s", 0.5, 0, 0.1245], ["V", "2s", 0.5, 0, 0.3768], ["V", "4x", 0.2502, 0.5, 0.2534], ["Sn", "1f", 0.5, 0.5, 0], ["Sn", "2q", 0, 0, 0.2522], ["Sb", "1h", 0.5, 0.5, 0.5]], "relaxed_in": "r²SCAN", "starting_structure": "a calculated one, made by putting other elements into a structure from the Materials Project or the Crystallography Open Database and relaxing it with the learned potential PET-OMat"}, "ground_state": {"method": "r²SCAN", "program": "dft", "energy_above_hull_meV_per_atom": 16, "magnetic_order": "antiferromagnetic"}, "notes_on_the_results": {"notes": ["By Löwdin's projections, Sb's p orbital along the axis of Vzz holds 1.27 electrons, and the two across it 1.28 each on average. These counts move charge from anions to cations, so they compare only between sites with like neighbours, and to about 0.03 electron. In our tests an imbalance of under 0.2 electron followed the gradient poorly.", "At V1, V2, V3, V4, V5, Sn1 and Sn2, a coarser mesh of k-points may change the gradient by up to a quarter, or by 0.04 × 10²¹ V/m² where it is small.", "The gradients are those of the magnetic state, whose order, uneven filling of the orbitals or slight distortion can give a site a gradient or an asymmetry that the structure's symmetry forbids. Where it makes a site's atoms differ, the largest is given. Vzz runs from −2.11 to −1.80 at V5. An NQR line leaves out the hyperfine field of that order, which would split it.", "Where the asymmetry is near 1, Vzz's sign and axis say little.", "The remaining notes are on the crystal's structure and ground state.", "In its magnetic order, a distortion shifts atoms by up to 0.05 Å, which is averaged out in the structure that is given."]}, "run_times": {"this_property": ["r²SCAN single point with electric field gradients, 2 runs (16 atoms, spin-polarised): 6.9 min (360 k-points) and 11 min (784 k-points) on 16 vCPUs (AMD EPYC).", "r²SCAN single point (16 atoms, 360 k-points, spin-polarised): 4.8 min on 16 vCPUs (AMD EPYC).", "Together these used 6.2 vCPU-hours."]}}